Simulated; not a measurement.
{"formula": "Mo3Al2C", "space_group": "P4_132", "property": "a calculation that gave no result", "of": {"calculation": "a search for hops corrected by DFT", "settings": {"ion": "Al", "by": "interstitial", "directions": 1}}, "method": {"name": "a search for hops corrected by DFT, for the crystal as relaxed in r²SCAN", "program": "UPET 0.3.1, and the DFT code"}, "structure": {"cell": {"a": 6.853}, "sites": [["Mo", "12d", 0.125, 0.2015, 0.4515], ["Al", "8c", 0.0668, 0.0668, 0.0668], ["C", "4a", 0.375, 0.375, 0.375]], "relaxed_in": "r²SCAN", "starting_structure": "a calculated one from the Materials Project"}, "ground_state": {"method": "r²SCAN", "program": "dft", "energy_above_hull_meV_per_atom": 61, "magnetic_order": "none"}, "notes_on_the_results": {"notes": ["No barrier is given for interstitial Al, since one candidate hop's saddle wasn't reached or wasn't sought, and the learned potential's rough energy halfway along it, 0.17 eV in this supercell, leaves open that this hop gives a lower path, once 0.16 eV is allowed for that energy's error. The search ran in the learned potential PET-MAD, in a supercell of 48 atoms that repeats every 9.7 Å, with the crystal's lattice held. The interstitial is neutral, since the crystal is a metal. As the potential relaxes it in this supercell, without DFT, the interstitial can rest in several forms. Form A is spread out, with 3 Al atoms off their sites in place of 2, whose sites span 2.55 Å. Form B, which is 0.06 eV higher, is a pair of Al atoms 2.27 Å apart that share one Al site. In r²SCAN, form A is the lowest, and form B is 0.02 eV higher. Energies are counted from the interstitial's lowest form, and the potential's values, in the same supercell, are in brackets. Those values, all of the potential's other figures below and the lengths of the hops come from structures that the potential relaxed and DFT didn't. The interstitial's hops calculated in r²SCAN are one from form A to form A, in which 5 atoms move together, by 1.27, 1.21, 1.21, 0.87 and 0.87 Å, with its saddle at 0.35 eV (0.13); one from form B to form B, in which 2 atoms move together, by 0.79 and 0.79 Å, at 0.35 eV (0.13). The potential's own energies, on structures that it relaxed and DFT didn't, give 0.13 eV in this supercell. Taken as they stand, DFT's give a path along ⟨111⟩ at 0.35 eV. That figure is at best an upper limit, and doesn't count as a value. DFT starts each form from the potential's structure, and can relax it into another, so two forms with one energy in DFT may have become the same. In the supercell the potential has 0.13 eV for the saddle that limits its own easiest path, and on the same structures, with no atom moved, a second potential, PET-OMat, has 0.13 eV."]}, "run_times": {"this_calculation": ["The learned potential PET-MAD, relaxations and nudged elastic bands for an interstitial's hops, then single points of the smaller cell in PET-OMat (49 atoms, at least 19 paths, minima and saddles relaxed again with 289 atoms): 27 min on 16 vCPUs (Intel Xeon).", "The learned potential PET-MAD, finite-difference Hessian to precondition DFT's steps, 4 runs (49 atoms): 32 to 53 s each on 4 vCPUs, summing to 2.9 min.", "r²SCAN single point, 21 runs (49 atoms, 5×5×5 k-mesh): 51 s to 1.9 min each on 16 vCPUs (AMD EPYC), summing to 33 min.", "Together these used 16 vCPU-hours."]}}